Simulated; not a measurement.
{"formula": "Mn2Rh6B", "space_group": "Fm-3m", "property": "magnetocrystalline anisotropy and orbital moments", "method": {"name": "r²SCAN with spin–orbit coupling, in the projected form, by second variation, summed by tetrahedra", "program": "dft", "known_error": "On 20 ferromagnetic metals in our tests, given their measured structures and orders, it had the measured easy direction for 16 and the anisotropy constant within a factor of two for 10, but another order can reverse its sign. r²SCAN has no unique form for spins that can tilt. On 60 random magnets with small cells, in the DFT code but with smearing, older PAW data and coarser k-meshes, the spin–orbit part in its multicollinear form, which we trust less, differed from the projected form's by a median of 21%, and had the other sign for 6. In the projected form, second variation came within 10% of self-consistent runs for 56 of the 58 of those that had both."}, "notes": ["The anisotropy is for 0 K, and includes the dipolar energy. We haven't tested the orbital moments against measurements.", "The remaining notes are on the crystal's structure and ground state.", "r²SCAN can give a metal moments that are too large, or that the real one lacks, and can choose the wrong order."], "caution": "The crystal's structure or ground state is in some doubt; see the notes after the results.", "structure": {"cell": {"a": 7.839}, "sites": [["Mn", "8c", 0.25, 0.25, 0.25], ["Rh", "24e", 0.2594, 0, 0], ["B", "4a", 0, 0, 0]], "relaxed_in": "r²SCAN", "starting_structure": "a calculated one from the Open Quantum Materials Database"}, "values": {"anisotropy_constant_MJ_per_m3": -1.24, "anisotropy_energy_meV_per_magnetic_atom": -0.47, "easy_plane_at_right_angles_to": "c", "direction_is_clear_of_the_k_point_error": true, "orbital_moments_μB": {"spins along c": {"Mn": 0.016, "Rh": -0.002}, "spins along a": {"Mn": 0.021, "Rh": -0.006}}}, "ground_state": {"method": "r²SCAN", "program": "dft", "energy_above_hull_meV_per_atom": 13, "magnetic_order": "antiferromagnetic"}, "notes_on_the_results": {"notes": ["In the calculated order, spins are opposed in 1/3 of the Mn–Mn pairs at 3.92 Å and in 2/3 at 5.54 Å. The real crystal's pattern can be another.", "Spin–orbit coupling is added to the collinear state by second variation. In r²SCAN the spin moments within atomic spheres are Mn ±4.06; Rh ±0.13 and 0.00 μB.", "The spins lie in the plane at right angles to c. Along c they cost 0.47 meV per magnetic atom more, so K = −1.24 MJ/m³, to within about 0.07 from the k-points and how they are summed. The order has less symmetry than the crystal, and this is for the domain whose spins are reversed by the shortest step along [011] and kept by that along [110].", "In meV per magnetic atom, the energy along a less that along c is made of −0.40 from spin–orbit coupling in second variation with smearing, +0.05 from removing the smearing and −0.12 from the dipolar fields between the atoms (without a sample's shape). Half the change in each element's spin–orbit energy is Mn +0.04, Rh −0.43, B +0.00. That splits what two elements cause together equally between them, and would add up to the first part if second order were exact.", "Orbital moments are means over a site's atoms, projected on orthogonalised (Löwdin) atomic orbitals, in second variation, and positive where parallel to the atom's spin.", "The dipolar part is summed over the spin density of the run without spin–orbit coupling. It leaves out each atom's field on itself, taking an atom to be all the points that lie nearest to it.", "In its projected form, r²SCAN sees the spin density only along the direction that is being tested, so a tilt of the spins away from that direction has no exchange field.", "The finest k-mesh has 6,615 points. The directions' energies are summed on it by tetrahedra, which have no smearing but converge more slowly with the k-mesh. The density, the spin and orbital moments and the elements' shares have a Gaussian smearing of 0.1 eV. The PAW data and the cutoff, of 528 eV, are the defaults of the DFT code.", "The remaining notes are on the crystal's structure and ground state.", "In its magnetic order, a distortion strains the crystal by up to 0.5%, which is averaged out in the structure that is given."]}, "run_times": {"this_property": ["r²SCAN single point (18 atoms, 245 k-points, spin-polarised): 56 s on 8 vCPUs (Intel Xeon).", "NumPy and SciPy, dipolar sum over the spin density: 16 s on 8 vCPUs (Intel Xeon).", "r²SCAN single point with force-theorem magnetic anisotropy, continued from the converged state, 2 runs (18 atoms, 245 k-points, spin-polarised): 11 min (1,960-point k-mesh for the non-self-consistent bands) and 21 min (6,615-point k-mesh for the non-self-consistent bands) on 8 vCPUs (Intel Xeon).", "Together these used 4.4 vCPU-hours."]}}